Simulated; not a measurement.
{"formula": "CdO2", "space_group": "Pa-3", "property": "electric field gradients and quadrupole couplings", "method": {"name": "r²SCAN", "program": "dft", "known_error": "In our tests on 74 crystals, 83 quadrupole couplings of various elements lay typically 10% from the measured ones, and within 25% four times in five, though small ones can be far off."}, "notes": ["The gradients are for atoms at rest. Vzz is the tensor's principal value of largest size. A coupling is the size of eQVzz/h, for the isotope's tabulated quadrupole moment Q (Stone, IAEA, INDC(NDS)-0833, 2021).", "The remaining notes are on the crystal's structure and ground state.", "The gap of an oxide of Zn, Cd, In or tetravalent Sn in r²SCAN is often half the real one."], "values": {"sites": {"Cd": {"Vzz_1e21_V_per_m2": 0.41, "asymmetry": 0.0}, "O": {"Vzz_1e21_V_per_m2": 28.8, "asymmetry": 0.0, "Vzz_axis": "along ⟨111⟩ (towards a neighbouring O)", "isotope": "17O", "quadrupole_coupling_size_MHz": 17.8, "highest_NQR_line_MHz": 5.34}}}, "structure": {"cell": {"a": 5.314}, "sites": [["Cd", "4a", 0, 0, 0], ["O", "8c", 0.4193, 0.4193, 0.4193]], "relaxed_in": "r²SCAN", "starting_structure": "a calculated one from the Materials Project"}, "ground_state": {"method": "r²SCAN", "program": "dft", "energy_above_hull_meV_per_atom": 177, "magnetic_order": "none"}, "notes_on_the_results": {"notes": ["Among the atoms of O, Vzz lies along 4 different directions.", "By Löwdin's projections, O's p orbital along the axis of Vzz holds 1.07 electrons, and the two across it 1.87 each on average. These counts move charge from anions to cations, so they compare only between sites with like neighbours, and to about 0.03 electron. In our tests such counts followed large changes of a gradient, but not always those of about 10%."]}, "run_times": {"this_property": ["r²SCAN single point with electric field gradients (12 atoms, 250 k-points): 7 s on 4 vCPUs (AMD EPYC).", "r²SCAN single point (12 atoms, 250 k-points): 10 s on 4 vCPUs (AMD EPYC).", "Together these used 68 vCPU-seconds."]}}